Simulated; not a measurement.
{"formula": "Mg8Al", "space_group": "I4/mmm", "property": "orbital make-up of the electronic states", "method": {"name": "r²SCAN, with Löwdin's projections of the states", "program": "our DFT code", "known_error": "In our tests on 61 crystals, our DFT code and VASP agreed within 0.05 eV on a centre and 1 point on a share nine times in ten, but another choice of orbitals often changes a share by 10 to 60% of itself, and typically moves a centre by 0.1 eV, or by 0.3 for an early metal's d and 0.7 for a metal's p."}, "notes": ["Our DFT code projects the states on free atoms' orbitals, made orthogonal by Löwdin's method, and our own script averages over energy, so counts and shares are approximate.", "A shell's centre is the mean energy of the middle 80% of its filled states, over all its element's atoms, and its marks are the means around their 10% and 90% points. Its count includes its share of the bonds, so a formally empty shell has one too.", "Energies are from the Fermi level, and states are counted down to −17 eV. A shell may have gaps between its marks, so its centre is a mean and needn't be a level. Weight in a distant band can pull a mark far out, and the centre too.", "Densities of states are of both spins, and are converged to about 5%, except beside narrow peaks and in dips. Those at the Fermi level are averaged over about 0.1 eV, so beside a steep edge they take in its tail."], "caution": "Some of these results are doubtful; see the notes after them.", "values": {"filled_shells": {"Al 3p": {"electrons_per_atom": 3.7, "centre_eV": -2.47, "lower_mark_eV": -5.0, "upper_mark_eV": -0.5}}, "states_at_the_fermi_level_per_eV_per_atom": 0.36, "mean_states_per_eV_per_atom_in_ranges_from_the_fermi_level": {"−1.5 to 0 eV": 0.39, "−0.3 to 0 eV": 0.37, "0 to 0.3 eV": 0.35, "0 to 1.5 eV": 0.42}, "shares_at_the_fermi_level_percent": {"Al 3p": 12, "the rest": 88}, "states_at_the_fermi_level_per_eV_per_atom_of_its_element": {"Al 3p": 0.4}}, "structure": {"cell": {"a": 9.404, "c": 4.436}, "sites": [["Mg", "8h", 0.3379, 0.3379, 0], ["Mg", "8i", 0.3282, 0, 0], ["Al", "2a", 0, 0, 0]], "relaxed_in": "r²SCAN", "starting_structure": "a calculated one from the Alexandria database"}, "ground_state": {"method": "r²SCAN", "program": "our DFT code", "energy_above_hull_meV_per_atom": 21, "magnetic_order": "none"}, "notes_on_the_results": {"notes": ["Within 1.5 eV of the Fermi level the density of states, per eV and atom and averaged over about 0.1 eV, is highest (0.49) at +1.35 eV. Within 1.5 eV of the Fermi level it is lowest (0.34) at the lower end of that range.", "The rest of the states lies in shells that aren't named, such as most elements' outer s, or in no orbital, as between the atoms. At the Fermi level it is so large that the named shells are a poor description. Most metals' empty p shells aren't projected on, so their neighbours' counts and shares take in part of that weight."]}, "run_times": {"this_property": ["Our DFT code, r²SCAN single point with density of states (9 atoms, 9×9×9 k-mesh, 16×16×16 k-mesh for the density of states): 21 s on 16 vCPUs (AMD EPYC)."]}}